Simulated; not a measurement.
{"title": "On β-ZrF₄(100), TiCl₄ hands one Cl to one Zr atom that has 1 already, and leaves with one of the surface's halogen atoms", "sort": "barrier of a ligand exchange", "process": "A model of a step in thermal atomic layer etching. Materials and reagents are varied systematically, so this pair needn't be a known or workable etch.", "equation": "F* + TiCl₄ → Cl* + TiFCl₃", "notation": "A star marks what is bound to the surface. Each gas is the one written molecule, though some would condense or form dimers, as those of Al and Ga do strongly.", "surface": "β-ZrF₄(100). The reacting atom is one of the top Zr atoms, chosen for its low coordination. Before any exchange it has 6 F as neighbours, of which 1 F is terminal. Only paths that hand the ligand to that atom were searched. It already carries 1 Cl in place of as many of the surface's F, in the lowest form that a search with the potential and DFT's relaxations found.", "series": [{"series": "On fluorides and fluorinated surfaces, TiCl₄ hands one Cl to a metal atom that has 1 already, and leaves with one of the surface's halogen atoms", "what_changes": "the surface", "here": "β-ZrF₄(100)"}, {"series": "On β-ZrF₄(100), a reagent hands one Cl to one Zr atom that has 1 already, and leaves with one of the surface's halogen atoms", "what_changes": "the reagent", "here": "TiCl₄"}, {"series": "On β-ZrF₄(100), TiCl₄ hands one Cl after another to one Zr atom", "what_changes": "the number that the atom has already", "here": 1}], "method": {"slab": "The slab was cut from the crystal, at r²SCAN+rVV10's lattice, as a stoichiometric and nonpolar one whose ending the learned potential PET-MAD chose. Both its sides were relaxed in r²SCAN+rVV10 before its lowest atoms were held. For this record DFT relaxed all but the 54 held atoms of the slab's 160 (Zr₃₂ClF₁₂₇), in a periodic cell of 12.59 by 12.59 Å at 75° (1.54 nm²) that is 32.5 Å high.", "dft": "Plane-wave PAW DFT, with a cutoff of 570 eV (around which the plane waves fade out), the Γ point alone, Gaussian smearing of 0.02 eV and a dipole correction. Each gas is one molecule in a box, at the same cutoff. Structures were converged on r²SCAN+rVV10's own forces, to 0.03 eV/Å unless a doubt says otherwise, by our optimiser, in which a learned potential only chooses the next point. Each energy is then a single point with a search for lower electronic states, magnetic ones included. The values in HSE06-D3(BJ), rev-vdW-DF2, RPBE and ωB97M-V are such single points on r²SCAN+rVV10's structures, and not those methods' own minima or saddles. RPBE has no dispersion term, so can put a state that dispersion binds, as it does a large adsorbed molecule, far too high.", "search": "Paths were searched with the potential PET-MAD (PET-MAD-S 1.6, learned from r²SCAN without spin), with D3(BJ) added. From 64 choices of reacting atoms it relaxed 197 poses with the bonds half made, tried to climb from 38 of them to saddles, and drove the bonds from 20 other starts, and found 19 paths, repeats included. The choices were of these sorts: Ti goes to a terminal F that isn't bonded to that Zr atom; Ti goes to a bridging F of the same Zr atom; Ti goes to a bridging F that isn't bonded to that Zr atom. 4 of the lowest paths were then tried in the DFT run that gave the path that was first chosen. Each saddle has a negative curvature in DFT, and was followed down on both sides. A lower path, or another reaction altogether, may exist. Any barrier between the gas and the path's start wasn't searched for in DFT. Where a path's products lie above its saddle, it was ranked mostly by their energy in the potential. The potential also searched for deeper bound states, from about 30 starts in which the ligand had already passed. In r²SCAN+rVV10, none had a rise to the products over 0.1 eV above the path's largest. DFT relaxed the adsorbed complex from a given start, which came from this gas on another form of this face.", "zero_point_terms": "They are harmonic, from the vibrations of 14 atoms at and around the reacting bonds, with all the others held.", "warnings": "The optimiser's points go through the program's interface for dynamics, which can warn of a trajectory's energy whenever the search jumps to an unrelated structure. A real change of electronic state at a given structure shows against its single point, and is then listed as a doubt."}, "known_errors": ["This sort missed our check against the temperatures at which chlorosilanes begin to exchange Cl for F on fluoride powders, which tests only an order. Over 14 cases, the path's highest point over the free reagent in r²SCAN+rVV10 put 16 of 22 like pairs (73%) in the measured order, where the mark was 75% and chance gives 50%. No other reagent or sort of surface was tested. Si(CH₃)₄, which doesn't react, lay above SiCl₄ on 5 of the 5 fluorides that have both values, where the mark was 5 of 6. No single step's measured barrier was found.", "A search with twice the effort and another seed led DFT to a highest saddle or a product over 0.1 eV lower in 8 of 28 repeated cases (by up to 1.19 eV), and to another sort of outcome in 3. On bare oxides alone, it found a lower one in 4 of 7. A finer k-mesh changed 14 cases' energies by 0.003 eV on average (0.4% of their mean size), and by at most 0.01.", "Molecules and crystals passed our check of the changes between like cases, against measured or tabulated enthalpies, which include the vibrations that these energies lack. r²SCAN+rVV10's mean errors, with their shares of the enthalpies' mean size, were 0.17 eV (5%) for 19 sublimations of halides, 0.10 eV (9%) for 13 gaseous dimers and adducts, 0.31 eV (33%) for 9 gas reactions that each exchange two to four F for Cl (half of it from InF₃ alone) and 0.33 eV (35%) for 4 reactions that form gaseous acetylacetonates. In the first two groups its values mostly lie above the enthalpies. On r²SCAN+rVV10's structures the four shares were 4, 8, 50 and 52% in HSE06-D3(BJ); 11, 10, 39 and 46% in rev-vdW-DF2; 43, 42, 41 and 53% in RPBE; 4, 5, 35 and 24% in ωB97M-V.", "Energies are electronic ones, extrapolated to no smearing, with no zero-point, thermal or entropy terms and no spin–orbit coupling. They hold for this slab and coverage, and the slab's size wasn't varied for this case."], "doubts": ["Some of these results are doubtful; see the notes after them."], "reacting_bonds": {"site_and_mechanism": "Ti goes to a terminal F that isn't bonded to that Zr atom", "bonds_to_form": ["Cl165–Zr25", "Ti161–F143"], "bonds_to_break": ["Ti161–Cl165"]}, "outcome": "One saddle was found on the path. The step's largest rise is from the adsorbed complex to the products apart. ", "values": [{"quantity": "barrier", "definition": "The energy of the saddle less that of the adsorbed complex. The path itself starts 0.22 eV above the latter, and no barrier between those two was calculated.", "eV": {"r²SCAN+rVV10": 0.41, "HSE06-D3(BJ)": 0.43, "rev-vdW-DF2": 0.37, "RPBE": 0.4, "ωB97M-V": 0.34}, "agreement": "The slab's 4 methods with dispersion span 0.09 eV, or 22% of r²SCAN+rVV10's value.", "zero_point_term_to_add_eV": {"r²SCAN+rVV10": 0.0}}, {"quantity": "saddle's energy from the gas", "definition": "The energy of the saddle less that of the reactants apart. It's negative where the saddle lies below the gas's level.", "eV": {"r²SCAN+rVV10": -0.56, "HSE06-D3(BJ)": -0.49, "rev-vdW-DF2": -0.17, "RPBE": 1.18, "ωB97M-V": -0.59}, "agreement": "The slab's 4 methods with dispersion agree on the sign, and span 0.42 eV, or 75% of r²SCAN+rVV10's value. RPBE, without dispersion, has the opposite sign to r²SCAN+rVV10.", "zero_point_term_to_add_eV": {"r²SCAN+rVV10": 0.03}}, {"quantity": "reverse barrier", "definition": "The energy of the saddle less that of the path's end.", "eV": {"r²SCAN+rVV10": 0.12, "HSE06-D3(BJ)": 0.03, "rev-vdW-DF2": 0.08, "RPBE": -0.03, "ωB97M-V": 0.11}, "agreement": "The slab's 4 methods with dispersion span 0.09 eV, or 75% of r²SCAN+rVV10's value.", "zero_point_term_to_add_eV": {"r²SCAN+rVV10": 0.0}}, {"quantity": "largest rise", "definition": "Each method's own largest rise from one state to a later one, between the reactants and the products, among the states that it calculated. In r²SCAN+rVV10 it's from the adsorbed complex to the products apart.", "eV": {"r²SCAN+rVV10": 1.23, "HSE06-D3(BJ)": 1.24, "rev-vdW-DF2": 0.91, "RPBE": 1.2, "ωB97M-V": 1.16}, "agreement": "The slab's 4 methods with dispersion span 0.33 eV, or 27% of r²SCAN+rVV10's value.", "zero_point_term_to_add_eV": {"r²SCAN+rVV10": -0.02}}, {"quantity": "adsorption energy", "definition": "The energy of the adsorbed complex less that of the reactants apart. It's negative where the gas binds. That state is a chemically bound adduct, with Ti161–F147 formed. The whole face wasn't searched.", "eV": {"r²SCAN+rVV10": -0.97, "HSE06-D3(BJ)": -0.92, "rev-vdW-DF2": -0.54, "RPBE": 0.77, "ωB97M-V": -0.94}, "agreement": "The slab's 4 methods with dispersion agree on the sign, and span 0.43 eV, or 44% of r²SCAN+rVV10's value. RPBE, without dispersion, has the opposite sign to r²SCAN+rVV10.", "zero_point_term_to_add_eV": {"r²SCAN+rVV10": 0.03}}, {"quantity": "reaction energy", "definition": "The energy of the products apart less that of the reactants apart. It's negative where the step releases energy. The surface after was relaxed from this path's end, and may not be in its lowest form.", "eV": {"r²SCAN+rVV10": 0.27, "HSE06-D3(BJ)": 0.32, "rev-vdW-DF2": 0.37, "RPBE": 0.68, "ωB97M-V": 0.22}, "agreement": "The slab's 4 methods with dispersion agree on the sign, and span 0.15 eV, or 56% of r²SCAN+rVV10's value. RPBE, without dispersion, has the same sign as r²SCAN+rVV10.", "zero_point_term_to_add_eV": {"r²SCAN+rVV10": 0.01}}, {"quantity": "reaction energy before anything leaves", "definition": "The energy of the path's end less that of the reactants apart.", "eV": {"r²SCAN+rVV10": -0.68, "HSE06-D3(BJ)": -0.52, "rev-vdW-DF2": -0.25, "RPBE": 1.2, "ωB97M-V": -0.7}, "agreement": "The slab's 4 methods with dispersion agree on the sign, and span 0.45 eV, or 66% of r²SCAN+rVV10's value. RPBE, without dispersion, has the opposite sign to r²SCAN+rVV10.", "zero_point_term_to_add_eV": {"r²SCAN+rVV10": 0.03}}, {"quantity": "desorption energy of what leaves", "definition": "The energy of the products apart less that of the path's end. It includes the surface's relaxation afterwards, and no barrier to it was searched for.", "eV": {"r²SCAN+rVV10": 0.95, "HSE06-D3(BJ)": 0.83, "rev-vdW-DF2": 0.62, "RPBE": -0.52, "ωB97M-V": 0.92}, "agreement": "The slab's 4 methods with dispersion agree on the sign, and span 0.33 eV, or 35% of r²SCAN+rVV10's value. RPBE, without dispersion, has the opposite sign to r²SCAN+rVV10.", "zero_point_term_to_add_eV": {"r²SCAN+rVV10": -0.03}}, {"quantity": "reaction energy once the surface has settled", "definition": "The same equation's energy, with the surface after in the lowest form that a separate search found for the ligand on that atom. It was relaxed by DFT, at a cutoff of 570 eV throughout, and no path to it was calculated. This record's doubts don't cover that form.", "eV": {"r²SCAN+rVV10": 0.13, "rev-vdW-DF2": 0.18, "RPBE": 0.36, "HSE06-D3(BJ)": 0.11, "ωB97M-V": 0.08}, "agreement": "The slab's 4 methods with dispersion agree on the sign, and span 0.10 eV, or 77% of r²SCAN+rVV10's value. RPBE, without dispersion, has the same sign as r²SCAN+rVV10."}], "rate_constants": {"about": "log₁₀ of rates in s⁻¹ over one saddle at one site, by harmonic transition-state theory. Each takes its method's energies, and r²SCAN+rVV10's quantum vibrations of the atoms that the zero-point terms cover, with those under 50 cm⁻¹ raised to that. The spread is that of the methods with dispersion. It isn't the whole error, since tunnelling, other paths, anharmonic motion and the other atoms' entropy are left out. None is given where a barrier is too low for the theory, or from a molecule that the method binds by under 3kT. They haven't been checked against measurements, and aren't rates of growth or etching.", "tables": [{"of": "From the gas over the saddle. It's for a free site and an ideal gas at 1 Torr, and holds while adsorbed molecules mostly desorb again. None is given where they would mostly fill the site. The products lie above this saddle, so the whole step can be far slower.", "rates": [{"celsius": 150, "log10_per_second": {"r²SCAN+rVV10": null, "HSE06-D3(BJ)": 4.5, "rev-vdW-DF2": 0.7, "RPBE": -15.3, "ωB97M-V": null}}, {"celsius": 250, "log10_per_second": {"r²SCAN+rVV10": 4.3, "HSE06-D3(BJ)": 3.6, "rev-vdW-DF2": 0.5, "RPBE": -12.5, "ωB97M-V": null}}, {"celsius": 350, "log10_per_second": {"r²SCAN+rVV10": 3.5, "HSE06-D3(BJ)": 3.0, "rev-vdW-DF2": 0.4, "RPBE": -10.5, "ωB97M-V": 3.8}, "spread_in_decades": 3.4}]}, {"of": "From the adsorbed complex over the saddle. The molecule can desorb instead, so this doesn't rank gases by how readily they react. The products lie above this saddle, so the whole step can be far slower.", "rates": [{"celsius": 150, "log10_per_second": {"r²SCAN+rVV10": 7.0, "HSE06-D3(BJ)": 6.6, "rev-vdW-DF2": 7.4, "RPBE": null, "ωB97M-V": 7.7}, "spread_in_decades": 1.1}, {"celsius": 250, "log10_per_second": {"r²SCAN+rVV10": 7.9, "HSE06-D3(BJ)": 7.6, "rev-vdW-DF2": 8.2, "RPBE": null, "ωB97M-V": 8.5}, "spread_in_decades": 0.9}, {"celsius": 350, "log10_per_second": {"r²SCAN+rVV10": 8.5, "HSE06-D3(BJ)": 8.3, "rev-vdW-DF2": 8.8, "RPBE": null, "ωB97M-V": 9.0}, "spread_in_decades": 0.7}]}, {"of": "Backwards from the path's end over the saddle. The molecule can desorb instead, so this doesn't rank gases by how readily they react.", "rates": [{"celsius": 150, "log10_per_second": {"r²SCAN+rVV10": 10.8, "HSE06-D3(BJ)": null, "rev-vdW-DF2": 11.2, "RPBE": null, "ωB97M-V": 10.9}}, {"celsius": 250, "log10_per_second": {"r²SCAN+rVV10": 11.0, "HSE06-D3(BJ)": null, "rev-vdW-DF2": 11.4, "RPBE": null, "ωB97M-V": 11.2}}, {"celsius": 350, "log10_per_second": {"r²SCAN+rVV10": 11.2, "HSE06-D3(BJ)": null, "rev-vdW-DF2": 11.5, "RPBE": null, "ωB97M-V": 11.3}}]}]}, "notes": ["The potential also found a route to the products apart with no saddle, whose top it puts at +0.3 eV, so the gas may be able to leave without crossing this one.", "The bond Ti161–F143 is already made at the path's start, so the reagent is chemically bound there, and any barrier to that bond's forming is unknown."], "states": {"about": "All of these are r²SCAN+rVV10's, unless a key names another method. An atom's number is its place in the cell, and a bonded neighbour is any atom within about 1.3 times the sum of the covalent radii, which at a saddle can be a mere contact. Energies count from the surface before the step, with any arriving gas far away. An imaginary wavenumber is from DFT's curvature along a direction that the optimiser's model gave, so its size is a lower limit. A slab's gap and edges are those of the whole thin slab at its k-points, surface states and underside included, so they aren't the material's own. Where a molecule has no bound empty level, its LUMO is a state of its box. The dipole is the whole cell's, and is positive where its positive end is on top.", "in_order": [{"state": "the surface before the step", "is": "a minimum", "bonded_neighbours_Å": {"Zr25": "F133 2.01, F110 2.03, F119 2.04, F124 2.05, F116 2.12, Cl160 2.32", "F143": "Zr24 1.88"}, "bader_charges_e": {"Zr25": 2.79, "F143": -0.66}, "gap_eV": {"r²SCAN+rVV10": 4.12, "HSE06-D3(BJ)": 5.16}, "band_edges_from_the_vacuum_eV": {"r²SCAN+rVV10": {"highest_filled": -9.34, "lowest_empty": -5.22}, "HSE06-D3(BJ)": {"highest_filled": -10.03, "lowest_empty": -4.87}}, "dipole_e_Å": 0.05}, {"state": "the arriving gas", "is": "a molecule of TiCl₄", "lengths_Å": {"Ti161–Cl165": 2.17}, "bonded_neighbours_Å": {"Ti161": "Cl162 2.17, Cl165 2.17, Cl164 2.17, Cl163 2.17", "Cl165": "Ti161 2.17"}, "bader_charges_e": {"Ti161": 2.03, "Cl165": -0.51}, "homo_lumo_gap_eV": {"r²SCAN+rVV10": 4.07, "HSE06-D3(BJ)": 5.11}}, {"state": "the adsorbed complex", "is": "a minimum off the path, the lowest that was found with the gas whole, which may lie at another site", "energy_eV": -0.97, "lengths_Å": {"Ti161–Cl165": 2.65, "Cl165–Zr30": 2.48, "Ti161–F147": 2.06}, "bonded_neighbours_Å": {"Zr30": "F134 2.05, F128 2.05, F147 2.05, F117 2.06, F109 2.07, F139 2.11, Cl165 2.48", "F147": "Zr30 2.05, Ti161 2.06", "Ti161": "F147 2.06, F144 2.17, Cl163 2.18, Cl164 2.18, Cl162 2.18, Cl165 2.65", "Cl165": "Zr30 2.48, Ti161 2.65"}, "bader_charges_e": {"Zr30": 2.85, "F147": -0.74, "Ti161": 2.14, "Cl165": -0.61, "sum over the atoms from the gas": 0.13}, "gap_eV": {"r²SCAN+rVV10": 3.21, "HSE06-D3(BJ)": 4.16}, "dipole_e_Å": 0.03, "other_bonds_since_the_reactants": "Zr30–Cl165, F144–Ti161 and F147–Ti161 formed"}, {"state": "the path's start", "is": "a minimum", "energy_eV": -0.74, "lengths_Å": {"Cl165–Zr25": 2.67, "Ti161–F143": 2.07, "Ti161–Cl165": 2.61}, "other_bonds_since_the_reactants": "F146–Ti161 formed"}, {"state": "the saddle", "is": "a saddle", "energy_eV": -0.56, "lengths_Å": {"Cl165–Zr25": 2.45, "Ti161–F143": 1.98, "Ti161–Cl165": 3.55}, "angles_deg": {"Ti161–Cl165–Zr25": 144, "Cl165–Ti161–F143": 58}, "imaginary_wavenumber_per_cm": 20, "bonded_neighbours_Å": {"Zr25": "F110 2.09, F119 2.14, F116 2.14, F133 2.15, F124 2.17, Cl160 2.34, Cl165 2.45", "F143": "Ti161 1.98, Zr24 2.13", "Ti161": "F143 1.98, F146 2.14, Cl164 2.17, Cl162 2.17, Cl163 2.18", "Cl165": "Zr25 2.45"}, "bader_charges_e": {"Zr25": 2.73, "F143": -0.74, "Ti161": 2.15, "Cl165": -0.65}, "gap_eV": {"r²SCAN+rVV10": 3.23, "HSE06-D3(BJ)": 4.3}, "dipole_e_Å": 0.06, "other_bonds_since_the_reactants": "F146–Ti161 formed"}, {"state": "the path's end", "is": "a minimum", "energy_eV": -0.68, "lengths_Å": {"Cl165–Zr25": 2.43, "Ti161–F143": 2.05, "Ti161–Cl165": 4.31}, "bonded_neighbours_Å": {"Zr25": "F110 2.10, F133 2.15, F119 2.16, F116 2.16, F124 2.17, Cl160 2.33, Cl165 2.43", "F143": "Ti161 2.05, Zr24 2.07", "Ti161": "F143 2.05, F145 2.18, F146 2.21, Cl164 2.17, Cl162 2.19, Cl163 2.19", "Cl165": "Zr25 2.43"}, "bader_charges_e": {"Zr25": 2.72, "F143": -0.75, "Ti161": 2.17, "Cl165": -0.63}, "gap_eV": {"r²SCAN+rVV10": 3.24, "HSE06-D3(BJ)": 4.21}, "dipole_e_Å": -0.04, "other_bonds_since_the_reactants": "F145–Ti161 and F146–Ti161 formed"}, {"state": "the surface after the step", "is": "a minimum", "lengths_Å": {"Cl165–Zr25": 2.63}, "bonded_neighbours_Å": {"Zr25": "F110 2.08, F119 2.08, F116 2.11, F124 2.14, F133 2.18, Cl160 2.32, Cl165 2.63", "Cl165": "Zr25 2.63, Zr24 2.79"}, "bader_charges_e": {"Zr25": 2.75, "Cl165": -0.66}, "gap_eV": {"r²SCAN+rVV10": 3.82, "HSE06-D3(BJ)": 4.85}, "band_edges_from_the_vacuum_eV": {"r²SCAN+rVV10": {"highest_filled": -9.08, "lowest_empty": -5.26}, "HSE06-D3(BJ)": {"highest_filled": -9.76, "lowest_empty": -4.91}}, "dipole_e_Å": 0.01, "other_bonds_since_the_reactants": "Zr24–Cl165 formed"}, {"state": "the leaving gas", "is": "a molecule of TiCl₃F", "lengths_Å": {"Ti161–F143": 1.74}, "bonded_neighbours_Å": {"F143": "Ti161 1.74", "Ti161": "F143 1.74, Cl162 2.18, Cl163 2.18, Cl164 2.18"}, "bader_charges_e": {"F143": -0.59, "Ti161": 2.13}, "homo_lumo_gap_eV": {"r²SCAN+rVV10": 4.17, "HSE06-D3(BJ)": 5.21}}]}, "structures": {"about": "Positions in Å of the reacting groups and the atoms that hold them, with the vacuum along +z. The minima and saddles are r²SCAN+rVV10's. The slab is periodic in its plane, so two bonded atoms may be printed a cell apart.", "the path's start": "Zr24 13.94 15.84 17.94; Zr25 15.27 11.96 17.93; F110 17.03 10.91 18.22; F116 15.97 12.84 16.13; F119 13.32 11.68 17.20; F124 15.30 10.37 16.52; F133 14.27 13.79 18.12; F143 15.68 16.18 18.93; F145 15.23 19.31 18.87; F146 18.42 16.64 18.84; Cl160 14.56 11.15 19.99; Ti161 17.09 15.73 20.38; Cl162 15.59 14.73 21.60; Cl163 16.96 17.77 21.18; Cl164 18.93 15.01 21.31; Cl165 17.13 13.67 18.79", "the saddle": "Zr24 13.99 15.83 17.97; Zr25 15.24 11.95 17.95; F110 17.01 10.86 18.17; F116 15.93 12.84 16.13; F119 13.28 11.64 17.15; F124 15.29 10.37 16.47; F133 14.09 13.77 18.05; F143 15.82 16.39 18.93; F145 15.22 19.25 18.86; F146 18.48 16.79 18.86; Cl160 14.43 10.83 19.84; Ti161 17.03 16.77 20.44; Cl162 15.36 16.68 21.82; Cl163 17.69 18.82 20.80; Cl164 18.42 15.46 21.47; Cl165 16.77 13.53 19.03", "the path's end": "Zr24 13.98 15.82 17.98; Zr25 15.26 11.96 17.96; F110 17.03 10.87 18.19; F116 15.93 12.84 16.10; F119 13.28 11.59 17.17; F124 15.32 10.38 16.47; F133 14.08 13.75 18.01; F143 15.70 16.48 18.92; F145 15.96 19.07 18.76; F146 18.29 17.37 18.83; Cl160 14.48 10.93 19.90; Ti161 16.66 17.69 20.28; Cl162 14.77 18.06 21.32; Cl163 17.88 19.35 21.01; Cl164 17.45 16.02 21.42; Cl165 16.79 13.60 18.90"}, "notes_on_the_results": {"doubts": ["In the adsorbed complex a ligand has all but passed to another Zr atom, so the adsorption energy includes most of its transfer.", "At the saddle none of the step's own bonds is clearly forming or breaking: each is either well beyond a bond's length or little changed by the unstable mode, in which Cl162 moves most. So it's either a very loose saddle or that of another motion on the way, such as a group's turning. Values that rest on it are this path's, and a better path may lie lower.", "In the adsorbed complex, from which the barrier counts, the gas is bonded to Zr30, F144 and F147 and not to the reacting site. In r²SCAN+rVV10 0.22 eV of that value is its move from there to the path's start.", "This path leaves the surface 0.14 eV above its lowest form, so its reaction energy, and any rise to its products, overstate what the exchange has to cost."]}, "run_times": ["search for low forms with the learned potential PET-MAD and D3(BJ), 4 runs (155 to 160 atoms): 1,865 to 4,653 s each on 16 vCPUs (AMD EPYC, Intel Xeon).", "r²SCAN+rVV10 relaxation, with the learned potential PET-MAD choosing the steps, 23 runs (160 to 165 atoms): 53 to 431 s each on 16 vCPUs (AMD EPYC, AMD EPYC 9755, Intel Xeon, Intel Xeon 6975P-C, Intel Xeon Platinum 8488C).", "r²SCAN+rVV10 single point, with a search for lower electronic states, 31 runs (160 to 165 atoms): 111 to 664 s each on 16 vCPUs (AMD EPYC, AMD EPYC 9755, Intel Xeon, Intel Xeon 6975P-C, Intel Xeon Platinum 8488C).", "search for a molecule's low forms with the learned potential OrbMol-v2, 2 runs (5 atoms): 14 to 16 s each on 8 vCPUs (AMD EPYC).", "search for the step's paths with the learned potential PET-MAD and D3(BJ) (165 atoms): 15,834 s on 16 vCPUs (AMD EPYC).", "r²SCAN+rVV10 relaxation of a molecule in the DFT code, with the learned potential PET-MAD choosing the steps, 3 runs (5 atoms): 20 to 31 s each on 8 vCPUs (AMD EPYC).", "r²SCAN+rVV10 single point of a molecule in the DFT code, with a search for lower electronic states, 5 runs (5 atoms): 30 to 44 s each on 8 vCPUs (AMD EPYC).", "r²SCAN+rVV10 search for saddles and their ends in the DFT code, with the learned potential PET-MAD choosing the steps (165 atoms): 4,122 s on 16 vCPUs (AMD EPYC).", "rev-vdW-DF2 single point of a molecule in the DFT code, with a search for lower electronic states, 4 runs (5 atoms): 15 to 27 s each on 8 vCPUs (AMD EPYC).", "RPBE single point of a molecule in the DFT code, with a search for lower electronic states, 4 runs (5 atoms): 8 to 14 s each on 8 vCPUs (AMD EPYC).", "HSE06-D3(BJ) single point of a molecule in the DFT code, with a search for lower electronic states, 2 runs (5 atoms): 21 to 23 s each on 8 vCPUs (AMD EPYC).", "ωB97M-V single point of a molecule in the DFT code, with a search for lower electronic states, 2 runs (5 atoms): 53 to 58 s each on 8 vCPUs (AMD EPYC).", "rev-vdW-DF2 single point, with a search for lower electronic states, 4 runs (160 atoms): 52 to 128 s each on 16 vCPUs (AMD EPYC, Intel Xeon).", "RPBE single point, with a search for lower electronic states, 4 runs (160 atoms): 42 to 81 s each on 16 vCPUs (AMD EPYC, Intel Xeon 6975P-C).", "HSE06-D3(BJ) single point, with a search for lower electronic states (160 atoms): 22 s on one H100.", "ωB97M-V single point, with a search for lower electronic states (160 atoms): 65 s on one H100.", "rev-vdW-DF2 single points on 5 structures in the DFT code, with a search for lower electronic states (165 atoms): 529 s on 16 vCPUs (AMD EPYC).", "RPBE single points on 5 structures in the DFT code, with a search for lower electronic states (165 atoms): 320 s on 16 vCPUs (AMD EPYC).", "HSE06-D3(BJ) single points on 5 structures in the DFT code, with a search for lower electronic states (165 atoms): 114 s on one H100.", "ωB97M-V single points on 5 structures in the DFT code, with a search for lower electronic states (165 atoms): 325 s on one H100.", "r²SCAN+rVV10 force constants by finite differences in the DFT code, 11 runs (160 to 165 atoms): 532 to 2,764 s each on 16 vCPUs (AMD EPYC, AMD EPYC 9755, Intel Xeon, Intel Xeon 6975P-C).", "r²SCAN+rVV10 force constants by finite differences in the DFT code, 2 runs (5 atoms): 84 to 97 s each on 8 vCPUs (AMD EPYC).", "search for bound states with the learned potential PET-MAD and D3(BJ), 2 runs (165 atoms): 545 to 616 s each on 16 vCPUs (AMD EPYC, AMD EPYC 9755).", "r²SCAN+rVV10 search for a saddle and its ends in the DFT code, with the learned potential PET-MAD choosing the steps (165 atoms): 1,047 s on 16 vCPUs (AMD EPYC 9755).", "rev-vdW-DF2 single points on 4 structures in the DFT code, with a search for lower electronic states (165 atoms): 661 s on 16 vCPUs (AMD EPYC 9755).", "RPBE single points on 4 structures in the DFT code, with a search for lower electronic states (165 atoms): 519 s on 16 vCPUs (AMD EPYC 9755).", "HSE06-D3(BJ) single points on 4 structures in the DFT code, with a search for lower electronic states (165 atoms): 91 s on one H100.", "ωB97M-V single points on 4 structures in the DFT code, with a search for lower electronic states (165 atoms): 274 s on one H100.", "search for low forms with the learned potential PET-MAD and D3(BJ), 2 runs (155 to 160 atoms): 2,904 to 3,748 s each on 32 vCPUs (AMD EPYC).", "HSE06-D3(BJ) single point, with a search for lower electronic states, 2 runs (160 atoms): 22 to 23 s each on one H200.", "ωB97M-V single point, with a search for lower electronic states, 2 runs (160 atoms): 59 to 68 s each on one H200.", "HSE06-D3(BJ) single point, with a search for lower electronic states (160 atoms): 834 s on 16 vCPUs (AMD EPYC).", "ωB97M-V single point, with a search for lower electronic states (160 atoms): 3,132 s on 16 vCPUs (AMD EPYC).", "r²SCAN+rVV10 relaxation of a molecule in the DFT code, with the learned potential OrbMol-v2 choosing the steps, 2 runs (5 atoms): 15 to 17 s each on 16 vCPUs (AMD EPYC).", "HSE06-D3(BJ) single point of a molecule in the DFT code, with a search for lower electronic states (5 atoms): 10 s on one H100.", "ωB97M-V single point of a molecule in the DFT code, with a search for lower electronic states, 2 runs (5 atoms): 13 to 16 s each on one H200.", "HSE06-D3(BJ) single point of a molecule in the DFT code, with a search for lower electronic states (5 atoms): 14 s on one H200."]}